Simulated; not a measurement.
{"formula": "Mg3InSn4", "space_group": "P4/mmm", "property": "Mössbauer parameters", "of": {"nucleus": "119Sn"}, "method": {"name": "r²SCAN", "program": "dft", "known_error": "In our tests its isomer shifts missed 27 measured ones by 0.12 mm/s on average, and its splittings were typically a quarter off, and too large for tin(II)."}, "notes": ["The parameters are for atoms at rest. Velocities are for the γ ray of 23.87 keV. The splitting has the sign of eQVzz, for the excited level's tabulated quadrupole moment Q of −132 mb (Stone, IAEA, INDC(NDS)-0833, 2021).", "The isomer shift is against CaSnO₃ or SnO₂, from the density at the nucleus by a straight line that is fitted to the measured shifts of 27 sites. How well it ranks similar crystals hasn't been tested.", "Spin–orbit coupling is left out, which can move the gradients at and beside In and Sn. In our tests it moved some heavy elements' by next to nothing, and Bi's in Bi₂Se₃ by over half.", "The remaining notes are on the crystal's structure and ground state.", "r²SCAN puts grey tin, the reference for Sn, about 0.1 eV per atom too far below white tin, the metal (against the real difference in Mehl et al., arXiv:2010.07168). So a metal's formation energy can be about 0.1 eV too high for each Sn atom, as our fit to measured intermetallics also finds, with a wide scatter. That changes its energy above the hull only where elemental Sn is a competing phase."], "structure": {"cell": {"a": 4.721, "c": 8.755}, "sites": [["Mg", "1a", 0, 0, 0], ["Mg", "1b", 0, 0, 0.5], ["Mg", "1c", 0.5, 0.5, 0], ["In", "1d", 0.5, 0.5, 0.5], ["Sn", "4i", 0, 0.5, 0.2394]], "relaxed_in": "r²SCAN", "starting_structure": "a calculated one from the Alexandria database"}, "values": {"sites": {"Sn": {"isomer_shift_mm_per_s": 2.58, "quadrupole_splitting_mm_per_s": 0.68, "Vzz_1e21_V_per_m2": -7.97, "asymmetry": 0.46, "Vzz_axis": "along c"}}}, "ground_state": {"method": "r²SCAN", "program": "dft", "energy_above_hull_meV_per_atom": 127, "magnetic_order": "none"}, "notes_on_the_results": {"notes": ["At Sn, a coarser mesh of k-points changes the quadrupole splitting by 0.05 mm/s.", "By Löwdin's projections, Sn's valence shell holds 1.70 s and 3.02 p electrons, of which the p orbital along the axis of Vzz holds 1.15 electrons, and the two across it 0.93 each on average. These counts move charge from anions to cations, so they compare only between sites with like neighbours, and to about 0.03 electron. In our tests such counts followed large changes of a gradient, but not always those of about 10%. In a few test crystals an s electron was worth about +3.6 mm/s of shift, and a p electron −0.4."]}, "run_times": {"this_property": ["r²SCAN single point with electric field gradients (8 atoms, 2,016 k-points): 11 s on 16 vCPUs (AMD EPYC).", "r²SCAN single point with electric field gradients (8 atoms, 968 k-points): 23 s on 4 vCPUs (AMD EPYC).", "r²SCAN single point (8 atoms, 486 k-points): 31 s on 4 vCPUs (AMD EPYC).", "Together these used 6.5 vCPU-minutes."]}}